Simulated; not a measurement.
{"formula": "Ba3CaSn2O6", "space_group": "P-3m1", "property": "spin–orbit splittings at the band edges", "method": {"name": "r²SCAN with spin–orbit coupling", "program": "dft", "known_error": "In our tests on 11 semiconductors with no atom heavier than tellurium, r²SCAN's split-off energies were typically 5% under the measured ones (in Carrier and Wei, arXiv:cond-mat/0403409), while its gaps are usually too narrow, and its spin splittings have had only one test against measurement (Sakano et al., arXiv:1205.3005)."}, "notes": ["The bands, and so the gap, were made self-consistent with spin–orbit coupling, with no atom moved.", "The crystal has an inversion, which with time reversal keeps every level twofold, so no band's spins are split.", "The remaining notes are on the crystal's structure and ground state.", "The gap in r²SCAN is typically 20 to 30% too narrow, by our tests."], "values": {"r²SCAN_gap_without_the_coupling_eV": 2.16, "r²SCAN_gap_with_the_coupling_eV": 2.16, "valence_top_at": "Γ", "conduction_bottom_at": "K", "valence_spin_splitting_meV": 0, "valence_spin_splitting_coefficient_α_eV_Å": 0, "conduction_spin_splitting_meV": 0, "conduction_spin_splitting_coefficient_α_eV_Å": 0}, "structure": {"cell": {"a": 6.116, "c": 7.067}, "sites": [["Ba", "1a", 0, 0, 0], ["Ba", "2d", "1/3", "2/3", 0.3766], ["Ca", "1b", 0, 0, 0.5], ["Sn", "2d", "1/3", "2/3", 0.8531], ["O", "6i", 0.1731, 0.8269, 0.6963]], "relaxed_in": "r²SCAN", "starting_structure": "a calculated one from the Alexandria database"}, "ground_state": {"method": "r²SCAN", "program": "dft", "energy_above_hull_meV_per_atom": 0, "magnetic_order": "none"}, "notes_on_the_results": {"notes": ["Without the coupling, neither edge is a threefold level that lies clear of the other bands, so no split-off energy is given."]}, "run_times": {"this_property": ["r²SCAN+SOC single point with band energies (12 atoms, 4×4×4 k-mesh, with a search for the band edges over many further k-points): 13 s on 16 vCPUs (AMD EPYC)."]}}